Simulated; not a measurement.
{"formula": "LuIrSn", "space_group": "P-62m", "property": "Mössbauer parameters", "of": {"nucleus": "193Ir"}, "method": {"name": "r²SCAN", "program": "dft", "known_error": "These runs use's own PAW data, which differ from the ground state's."}, "notes": ["Spin–orbit coupling is left out, which can move the gradients at and beside Lu, Ir and Sn. In our tests it moved some heavy elements' by next to nothing, and Bi's in Bi₂Se₃ by over half."], "caution": "The crystal's structure or ground state is in some doubt; see the notes after the results.", "structure": {"cell": {"a": 7.453, "c": 3.782}, "sites": [["Lu", "3f", 0.4023, 0, 0], ["Ir", "1a", 0, 0, 0], ["Ir", "2d", "1/3", "2/3", 0.5], ["Sn", "3g", 0.7354, 0, 0.5]], "relaxed_in": "r²SCAN", "starting_structure": "a calculated one from the Materials Project"}, "values": {"sites": {"Ir1": {"isomer_shift_mm_per_s": 0.32, "quadrupole_splitting_mm_per_s": 3.13, "Vzz_1e21_V_per_m2": 20.3, "asymmetry": 0, "Vzz_axis": "along c"}, "Ir2": {"isomer_shift_mm_per_s": 0.82, "quadrupole_splitting_mm_per_s": 6.03, "Vzz_1e21_V_per_m2": 39.1, "asymmetry": 0, "Vzz_axis": "along c"}}, "mean_isomer_shift_mm_per_s": 0.65}, "ground_state": {"method": "r²SCAN", "program": "dft", "energy_above_hull_meV_per_atom": 0, "magnetic_order": "none"}, "notes_on_the_results": {"notes": ["The parameters are for atoms at rest. Velocities are for the γ ray of 73 keV. The splitting has the sign of eQVzz, for the ground level's tabulated quadrupole moment Q of +751 mb (Stone, IAEA, INDC(NDS)-0833, 2021). A site's number counts its element's sites in the structure's order.", "By Löwdin's projections in the DFT code, Ir1's d orbitals hold 8.18 electrons, and dxy + dx²−y² − (dxz + dyz)/2 − dz² is +0.06, with z along the axis of Vzz; Ir2's d orbitals hold 8.18 electrons, and dxy + dx²−y² − (dxz + dyz)/2 − dz² is −0.04, with z along the axis of Vzz. These counts move charge from anions to cations, so they compare only between sites with like neighbours, and to about 0.03 electron. A positive imbalance makes Vzz more positive, but uneven p orbitals, which aren't counted, often outweigh it.", "The isomer shift is against Ir metal, from the density at the nucleus by a straight line that is fitted to the measured shifts of 7 sites. So few sites make the known error itself unsure, and five of them are complex ions, which we calculated in salts of our own choice.", "The remaining notes are on the crystal's structure and ground state.", "Learned potentials relaxed some other structures of this formula and put them higher, and DFT didn't calculate them, so one may still be lower."]}, "run_times": {"this_property": ["r²SCAN single point with electric field gradients (9 atoms, 2,662 k-points): 81 s on 4 vCPUs (Intel Xeon).", "r²SCAN single point with electric field gradients on a coarser k-mesh as a check (9 atoms, 1,377 k-points): 53 s on 4 vCPUs (Intel Xeon).", "r²SCAN single point (9 atoms, 637 k-points): 51 s on 4 vCPUs (AMD EPYC).", "Together these used 12 vCPU-minutes."]}}